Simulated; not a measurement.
{"series": "Selective deposition: H₂ [hydrogen] on what Mo(NtBu)₂(NMe₂)₂ [bis(tert-butylimido)bis(dimethylamido)molybdenum] leaves on each surface", "what_changes": "the surface", "about": "These values are gathered from the members' own records, and the series may have further members that aren't given here. A pair of members is compared in the methods that have both. The methods disagree on it if two put it in opposite orders, each by more than any stated margin, and it's otherwise too close to tell if one is within that margin. Signs are counted likewise. A percentage is null where the mean size is within the margin. Agreement between methods doesn't show that they're right.", "quantities": [{"quantity": "the whole molecule's adsorption energy, in eV", "methods_and_checks": ["Plane-wave PAW DFT on slabs in the DFT code. Learned potentials proposed the structures, r²SCAN+rVV10 converged them, and any other method is a single point on those. Energies have no zero-point terms. The fastest of the searched reactions is taken for each member, by transition-state theory at 250 °C and 10 Pa, so its sort can change along the series. No rate can exceed the gas's collisions with a site. A star marks what is bound to the surface, and an amorphous face is one small patch, whose sites may not be typical. A product can fall back until its by-product leaves, or until a further step uses it up, which is assumed to take a second. An H atom that splits off an arriving molecule on a metal is assumed not to return. This method's transition states missed our check against measurements: r²SCAN+rVV10 put 18 of 19, mostly of small molecules on silicon and metals, lower against the gas than experiments do, and was off by 0.38 eV on average (76% of their mean size, or 3.7 decades in a rate at 250 °C), and rev-vdW-DF2 by 0.30 eV (59%). A second check judged r²SCAN+rVV10's mean errors by pass marks that we fixed beforehand. Its measurements are mostly of small molecules, and its desorptions mostly of weakly bound ones, near 200 K. The 55 free-energy barriers to desorption from metals were 22% off, mostly too high, which passes, but is no better than guessing one value for all (rev-vdW-DF2 was 30% off, mostly too low, and misses). Without Au and Ag r²SCAN+rVV10's error is 32%, which would miss. The 31 on bare oxides and graphite were 18% off, which passes (rev-vdW-DF2 was 29% off, and misses). The 20 prefactors of desorption were 1.5 decades off, mostly too high, which only just passes, but is no better than guessing one value for all. The 16 free-energy barriers to a first reaction on metals were 26% off, mostly too low, which misses (rev-vdW-DF2 was 26% off, mostly too low, and misses). The 14 free-energy barriers to a layer's decomposition on metals were 51% off, mostly too high, which misses, and is no better than guessing one value for all (rev-vdW-DF2 was 50% off, and misses). The worst was four times too high, in a perfect layer that left its fragments no free site, and 3 more layers gave no value. The 10 chances that a precursor reacts at a collision were 4.2 decades off, too high in 8, which misses, and is no better than guessing one value for all (rev-vdW-DF2 was 4.0 decades off, too high in 8, and misses). About half of those references are our estimates from the dose that saturates a face, whereas the calculation is for its best site. The 12 chances that H₂ or CH₄ reacts at a collision with a metal were 1.6 decades off, too high in 12, which passes (rev-vdW-DF2 was 1.0 decades off, too high in 10, and passes). The 43 full layers' densities were 27% off, which misses. On metals the outcome was right for 42 of 43 molecules that react on heating, and 18 of 27 that leave whole, which misses. Another 5 of its slowest cases hadn't ended. No rate was checked for a precursor of Mo, Ru or Hf, on a native oxide, or for any precursor on a layer. These are calculated steps on ideal slabs, and no forecast of whether or where a film grows, even where the methods agree. A rule that we built on such steps called 22 of 50 published cases of selective deposition rightly (44%), where always saying “no selectivity” gets 25."], "members": [{"member": "AlN(0001), with NH₂ on three in four of the top Al atoms and NH₃ on the rest", "note": "D3's coefficients for Mo switch near these structures, by a step of about 0.14 eV for each such atom, so HSE06-D3(BJ)'s values are less sure. The fragment is taken as given. By r²SCAN+rVV10 at 250 °C and 10 Pa it forms at 10^-8.9 s⁻¹ for each site. That first reaction has doubts of its own.", "r²SCAN+rVV10": -0.1, "rev-vdW-DF2": -0.09, "optB88-vdW": -0.13, "HSE06-D3(BJ)": -0.12, "ωB97M-V": -0.14}, {"member": "Cu₂O(100) with 5.6 bridging OH per nm² (a model of copper's native oxide)", "note": "D3's coefficients for Mo switch near these structures, by a step of about 0.13 eV for each such atom, so HSE06-D3(BJ)'s values are less sure. The fragment is taken as given. By r²SCAN+rVV10 at 250 °C and 10 Pa it forms at 10^3.5 s⁻¹ for each site.", "r²SCAN+rVV10": -0.1, "rev-vdW-DF2": -0.09, "optB88-vdW": -0.12, "HSE06-D3(BJ)": -0.12}, {"member": "Si(100)-(2×1), with one H on each dimer atom", "note": "Its cell is the wider one. The fragment is taken as given. By r²SCAN+rVV10 at 250 °C and 10 Pa it forms at 10^-1.8 s⁻¹ for each site. That first reaction has doubts of its own. Our H-terminated Si(100) is taken to keep all its H, but a dimer's loss of H₂ costs only 2.2 eV on average in r²SCAN+rVV10. So a hot face has some bare dimers, whose reactions are left out, and can outweigh those that are given.", "r²SCAN+rVV10": -0.04, "rev-vdW-DF2": -0.04, "optB88-vdW": -0.05, "HSE06-D3(BJ)": -0.06, "ωB97M-V": -0.06}, {"member": "a disordered RuO₂ layer on Ru(0001), with 3.8 OH per nm² (a model of ruthenium's native oxide)", "note": "The fragment is taken as given. By r²SCAN+rVV10 at 250 °C and 10 Pa it forms at 10^4.1 s⁻¹ for each site. That first reaction has doubts of its own.", "r²SCAN+rVV10": -0.05, "rev-vdW-DF2": -0.04, "optB88-vdW": -0.06}, {"member": "amorphous Al₂O₃ with 7.2 OH per nm²", "note": "Its cell is the wider one. D3's coefficients for Mo switch near these structures, by a step of about 0.13 eV for each such atom, so HSE06-D3(BJ)'s values are less sure. The fragment is taken as given. By r²SCAN+rVV10 at 250 °C and 10 Pa it forms at 10^4.1 s⁻¹ for each site. That first reaction has doubts of its own.", "r²SCAN+rVV10": -0.08, "rev-vdW-DF2": -0.08, "optB88-vdW": -0.1, "HSE06-D3(BJ)": -0.1, "ωB97M-V": -0.09}, {"member": "amorphous HfO₂ with 6.7 OH per nm²", "note": "Its cell is the wider one. D3's coefficients for Mo switch near these structures, by a step of about 0.11 eV for each such atom, so HSE06-D3(BJ)'s values are less sure. The fragment is taken as given. By r²SCAN+rVV10 at 250 °C and 10 Pa it forms at 10^4.1 s⁻¹ for each site.", "r²SCAN+rVV10": -0.08, "rev-vdW-DF2": -0.07, "optB88-vdW": -0.1, "HSE06-D3(BJ)": -0.1, "ωB97M-V": -0.09}, {"member": "amorphous MoO₃ with 4.1 OH per nm² (a model of molybdenum's native oxide)", "note": "D3's coefficients for Mo switch near these structures, by a step of about 0.18 eV for each such atom, so HSE06-D3(BJ)'s values are less sure. The fragment is taken as given. By r²SCAN+rVV10 at 250 °C and 10 Pa it forms at 10^4.1 s⁻¹ for each site.", "r²SCAN+rVV10": -0.1, "rev-vdW-DF2": -0.1, "optB88-vdW": -0.14, "HSE06-D3(BJ)": -0.12}, {"member": "amorphous SiO₂ with 4.1 OH per nm²", "note": "The fragment is taken as given. By r²SCAN+rVV10 at 250 °C and 10 Pa it forms at 10^4.1 s⁻¹ for each site.", "r²SCAN+rVV10": -0.06, "rev-vdW-DF2": -0.07, "optB88-vdW": -0.1, "HSE06-D3(BJ)": -0.09, "ωB97M-V": -0.08}, {"member": "amorphous Si₃N₄ with 4.3 NH₂ and 4.3 NH per nm²", "note": "Its cell is the wider one. The fragment is taken as given. By r²SCAN+rVV10 at 250 °C and 10 Pa it forms at 10^-1.3 s⁻¹ for each site.", "r²SCAN+rVV10": -0.09, "rev-vdW-DF2": -0.1, "optB88-vdW": -0.12, "HSE06-D3(BJ)": -0.11, "ωB97M-V": -0.12}, {"member": "amorphous Ta₂O₅ with 4.7 OH per nm²", "note": "D3's coefficients for Mo switch near these structures, by a step of about 0.10 eV for each such atom, so HSE06-D3(BJ)'s values are less sure. The fragment is taken as given. By r²SCAN+rVV10 at 250 °C and 10 Pa it forms at 10^4.1 s⁻¹ for each site.", "r²SCAN+rVV10": -0.12, "rev-vdW-DF2": -0.11, "optB88-vdW": -0.15, "HSE06-D3(BJ)": -0.15, "ωB97M-V": -0.14}, {"member": "amorphous TiO₂ with 4.1 OH per nm²", "note": "D3's coefficients for Mo switch near these structures, by a step of about 0.13 eV for each such atom, so HSE06-D3(BJ)'s values are less sure. The fragment is taken as given. By r²SCAN+rVV10 at 250 °C and 10 Pa it forms at 10^4.1 s⁻¹ for each site. That first reaction has doubts of its own.", "r²SCAN+rVV10": -0.19, "rev-vdW-DF2": -0.11, "optB88-vdW": -0.13, "HSE06-D3(BJ)": -0.16, "ωB97M-V": -0.22}, {"member": "amorphous WO₃ with 4.1 OH per nm² (a model of tungsten's native oxide)", "note": "D3's coefficients for W switch near these structures, by a step of about 0.13 eV for each such atom, so HSE06-D3(BJ)'s values are less sure. The fragment is taken as given. By r²SCAN+rVV10 at 250 °C and 10 Pa it forms at 10^4.1 s⁻¹ for each site. That first reaction has doubts of its own.", "r²SCAN+rVV10": -0.11, "rev-vdW-DF2": -0.1, "optB88-vdW": -0.14, "HSE06-D3(BJ)": -0.07}, {"member": "hydroxylated monoclinic ZrO₂(-111), with 4.5 bridging OH per nm²", "note": "D3's coefficients for Mo switch near these structures, by a step of about 0.14 eV for each such atom, so HSE06-D3(BJ)'s values are less sure. The fragment is taken as given. By r²SCAN+rVV10 at 250 °C and 10 Pa it forms at 10^4.1 s⁻¹ for each site.", "r²SCAN+rVV10": -0.09, "rev-vdW-DF2": -0.09, "optB88-vdW": -0.12, "HSE06-D3(BJ)": -0.12, "ωB97M-V": -0.11}, {"member": "methylated amorphous SiO₂ (a model of SiOCH), with 2.8 Si–CH₃ and 1.4 OH per nm²", "note": "D3's coefficients for Mo switch near these structures, by a step of about 0.09 eV for each such atom, so HSE06-D3(BJ)'s values are less sure. The fragment is taken as given. By r²SCAN+rVV10 at 250 °C and 10 Pa it forms at 10^3.9 s⁻¹ for each site.", "r²SCAN+rVV10": -0.07, "rev-vdW-DF2": -0.06, "optB88-vdW": -0.08, "HSE06-D3(BJ)": -0.08, "ωB97M-V": -0.09}, {"member": "wurtzite CoO(0001) with 5.7 bridging OH per nm² (a model of cobalt's native oxide)", "note": "D3's coefficients for Mo switch near these structures, by a step of about 0.13 eV for each such atom, so HSE06-D3(BJ)'s values are less sure. The fragment is taken as given. By r²SCAN+rVV10 at 250 °C and 10 Pa it forms at 10^4.1 s⁻¹ for each site. On the cobalt oxide, rev-vdW-DF2 and optB88-vdW nearly close the slab's gap (to 0.1 and 0.2 eV, against 0.9 in r²SCAN+rVV10 and 2.6 in HSE06-D3(BJ)), so their values there deserve less trust. For two layers' loss by heat they put the products 0.4 to 1.1 eV (18 to 36%) below r²SCAN+rVV10's, where HSE06-D3(BJ) put them 0.3 eV above.", "r²SCAN+rVV10": -0.07, "rev-vdW-DF2": -0.06, "optB88-vdW": -0.09, "HSE06-D3(BJ)": -0.08}, {"member": "β-Si₃N₄(0001) with 6.0 OH and 6.0 NH per nm²", "note": "D3's coefficients for Mo switch near these structures, by a step of about 0.11 eV for each such atom, so HSE06-D3(BJ)'s values are less sure. The fragment is taken as given. By r²SCAN+rVV10 at 250 °C and 10 Pa it forms at 10^3.8 s⁻¹ for each site. That first reaction has doubts of its own.", "r²SCAN+rVV10": -0.06, "rev-vdW-DF2": -0.11, "optB88-vdW": -0.1, "HSE06-D3(BJ)": -0.15, "ωB97M-V": -0.09}]}, {"quantity": "the energy of the fastest reaction's top, from the reactants, in eV"}, {"quantity": "the fastest reaction's barrier from the bound molecule, in eV"}, {"quantity": "the fastest reaction's effective free-energy barrier G at 250 °C and 10 Pa, in eV, such that its rate for a site is (kT/h) exp(−G/kT)", "methods_and_checks": ["Plane-wave PAW DFT on slabs in the DFT code. Learned potentials proposed the structures, r²SCAN+rVV10 converged them, and any other method is a single point on those. Energies have no zero-point terms. The fastest of the searched reactions is taken for each member, by transition-state theory at 250 °C and 10 Pa, so its sort can change along the series. No rate can exceed the gas's collisions with a site. A star marks what is bound to the surface, and an amorphous face is one small patch, whose sites may not be typical. A product can fall back until its by-product leaves, or until a further step uses it up, which is assumed to take a second. An H atom that splits off an arriving molecule on a metal is assumed not to return. This method's transition states missed our check against measurements: r²SCAN+rVV10 put 18 of 19, mostly of small molecules on silicon and metals, lower against the gas than experiments do, and was off by 0.38 eV on average (76% of their mean size, or 3.7 decades in a rate at 250 °C), and rev-vdW-DF2 by 0.30 eV (59%). A second check judged r²SCAN+rVV10's mean errors by pass marks that we fixed beforehand. Its measurements are mostly of small molecules, and its desorptions mostly of weakly bound ones, near 200 K. The 55 free-energy barriers to desorption from metals were 22% off, mostly too high, which passes, but is no better than guessing one value for all (rev-vdW-DF2 was 30% off, mostly too low, and misses). Without Au and Ag r²SCAN+rVV10's error is 32%, which would miss. The 31 on bare oxides and graphite were 18% off, which passes (rev-vdW-DF2 was 29% off, and misses). The 20 prefactors of desorption were 1.5 decades off, mostly too high, which only just passes, but is no better than guessing one value for all. The 16 free-energy barriers to a first reaction on metals were 26% off, mostly too low, which misses (rev-vdW-DF2 was 26% off, mostly too low, and misses). The 14 free-energy barriers to a layer's decomposition on metals were 51% off, mostly too high, which misses, and is no better than guessing one value for all (rev-vdW-DF2 was 50% off, and misses). The worst was four times too high, in a perfect layer that left its fragments no free site, and 3 more layers gave no value. The 10 chances that a precursor reacts at a collision were 4.2 decades off, too high in 8, which misses, and is no better than guessing one value for all (rev-vdW-DF2 was 4.0 decades off, too high in 8, and misses). About half of those references are our estimates from the dose that saturates a face, whereas the calculation is for its best site. The 12 chances that H₂ or CH₄ reacts at a collision with a metal were 1.6 decades off, too high in 12, which passes (rev-vdW-DF2 was 1.0 decades off, too high in 10, and passes). The 43 full layers' densities were 27% off, which misses. On metals the outcome was right for 42 of 43 molecules that react on heating, and 18 of 27 that leave whole, which misses. Another 5 of its slowest cases hadn't ended. No rate was checked for a precursor of Mo, Ru or Hf, on a native oxide, or for any precursor on a layer. These are calculated steps on ideal slabs, and no forecast of whether or where a film grows, even where the methods agree. A rule that we built on such steps called 22 of 50 published cases of selective deposition rightly (44%), where always saying “no selectivity” gets 25."], "members": [{"member": "AlN(0001), with NH₂ on three in four of the top Al atoms and NH₃ on the rest", "note": "Mo(NtBu)₂(NMe₂)* + H₂ → MoH(NtBu)₂* + HNMe₂. In r²SCAN+rVV10 that rate is 10^-13.3 s⁻¹. D3's coefficients for Mo switch near these structures, by a step of about 0.14 eV for each such atom, so HSE06-D3(BJ)'s values are less sure. The fragment is taken as given. By r²SCAN+rVV10 at 250 °C and 10 Pa it forms at 10^-8.9 s⁻¹ for each site. That first reaction has doubts of its own.", "r²SCAN+rVV10": 2.73, "rev-vdW-DF2": 2.76, "optB88-vdW": 2.79, "HSE06-D3(BJ)": 2.79, "ωB97M-V": 2.9}, {"member": "Cu₂O(100) with 5.6 bridging OH per nm² (a model of copper's native oxide)", "note": "Mo(NtBu)₂(NMe₂)* + H₂ → MoH(NtBu)₂* + HNMe₂. Its top is the highest structure on the lowest way through all that DFT's search calculated, and may be no true saddle. In r²SCAN+rVV10 that rate is 10^-4.6 s⁻¹. D3's coefficients for Mo switch near these structures, by a step of about 0.13 eV for each such atom, so HSE06-D3(BJ)'s values are less sure. The fragment is taken as given. By r²SCAN+rVV10 at 250 °C and 10 Pa it forms at 10^3.5 s⁻¹ for each site.", "rev-vdW-DF2": 1.95, "optB88-vdW": 1.98, "HSE06-D3(BJ)": 1.99}, {"member": "Si(100)-(2×1), with one H on each dimer atom", "note": "Mo(NtBu)₂(NMe₂)* + H₂ → MoH(NtBu)(NHtBu)(NMe₂)*. No value is given, since a reaction is crossed far faster than any lasts, so that the rate would rest on what happens next. Its cell is the wider one. The fragment is taken as given. By r²SCAN+rVV10 at 250 °C and 10 Pa it forms at 10^-1.8 s⁻¹ for each site. That first reaction has doubts of its own. Our H-terminated Si(100) is taken to keep all its H, but a dimer's loss of H₂ costs only 2.2 eV on average in r²SCAN+rVV10. So a hot face has some bare dimers, whose reactions are left out, and can outweigh those that are given."}, {"member": "a disordered RuO₂ layer on Ru(0001), with 3.8 OH per nm² (a model of ruthenium's native oxide)", "note": "Mo(NtBu)₂(NMe₂)* + H₂ → MoH(NtBu)₂* + HNMe₂. In r²SCAN+rVV10 its products lie 0.37 eV above that top, which can matter more to its rate. In r²SCAN+rVV10 that rate is 10^-10.4 s⁻¹. The fragment is taken as given. By r²SCAN+rVV10 at 250 °C and 10 Pa it forms at 10^4.1 s⁻¹ for each site. That first reaction has doubts of its own.", "r²SCAN+rVV10": 2.43, "rev-vdW-DF2": 2.43, "optB88-vdW": 2.45}, {"member": "amorphous Al₂O₃ with 7.2 OH per nm²", "note": "Mo(NtBu)₂(NMe₂)* + H₂ → MoH(NtBu)₂* + HNMe₂. In r²SCAN+rVV10 that rate is 10^-9.8 s⁻¹. Its cell is the wider one. D3's coefficients for Mo switch near these structures, by a step of about 0.13 eV for each such atom, so HSE06-D3(BJ)'s values are less sure. The fragment is taken as given. By r²SCAN+rVV10 at 250 °C and 10 Pa it forms at 10^4.1 s⁻¹ for each site. That first reaction has doubts of its own.", "r²SCAN+rVV10": 2.37, "rev-vdW-DF2": 2.38, "optB88-vdW": 2.4, "HSE06-D3(BJ)": 2.56, "ωB97M-V": 2.6}, {"member": "amorphous HfO₂ with 6.7 OH per nm²", "note": "Mo(NtBu)₂(NMe₂)* + H₂ → MoH(NtBu)₂* + HNMe₂. In r²SCAN+rVV10 that rate is 10^-10.6 s⁻¹. Its cell is the wider one. D3's coefficients for Mo switch near these structures, by a step of about 0.11 eV for each such atom, so HSE06-D3(BJ)'s values are less sure. The fragment is taken as given. By r²SCAN+rVV10 at 250 °C and 10 Pa it forms at 10^4.1 s⁻¹ for each site.", "r²SCAN+rVV10": 2.45, "rev-vdW-DF2": 2.55, "optB88-vdW": 2.58, "HSE06-D3(BJ)": 2.63, "ωB97M-V": 2.57}, {"member": "amorphous MoO₃ with 4.1 OH per nm² (a model of molybdenum's native oxide)", "note": "Mo(NtBu)₂(NMe₂)* + H₂ → MoH(NtBu)₂* + HNMe₂. Its top is no saddle, but a structure on the way that stands in for one, so it's rough. In r²SCAN+rVV10 that rate is 10^-6.9 s⁻¹. D3's coefficients for Mo switch near these structures, by a step of about 0.18 eV for each such atom, so HSE06-D3(BJ)'s values are less sure. The fragment is taken as given. By r²SCAN+rVV10 at 250 °C and 10 Pa it forms at 10^4.1 s⁻¹ for each site.", "r²SCAN+rVV10": 2.06, "rev-vdW-DF2": 2.12, "optB88-vdW": 2.11, "HSE06-D3(BJ)": 2.04}, {"member": "amorphous SiO₂ with 4.1 OH per nm²", "note": "Mo(NtBu)₂(NMe₂)* + H₂ → MoH(NtBu)₂* + HNMe₂. In r²SCAN+rVV10 that rate is 10^-9.0 s⁻¹. The fragment is taken as given. By r²SCAN+rVV10 at 250 °C and 10 Pa it forms at 10^4.1 s⁻¹ for each site.", "r²SCAN+rVV10": 2.28, "rev-vdW-DF2": 2.32, "optB88-vdW": 2.32, "HSE06-D3(BJ)": 2.28, "ωB97M-V": 2.38}, {"member": "amorphous Si₃N₄ with 4.3 NH₂ and 4.3 NH per nm²", "note": "Mo(NtBu)₂(NMe₂)* + H₂ → MoH(NtBu)₂* + HNMe₂. Another reaction is quicker, but mostly turns back (Mo(NtBu)₂(NMe₂)* + H₂ → MoH(NtBu)(NHtBu)(NMe₂)*). In r²SCAN+rVV10 that rate is 10^-10.2 s⁻¹. Its cell is the wider one. The fragment is taken as given. By r²SCAN+rVV10 at 250 °C and 10 Pa it forms at 10^-1.3 s⁻¹ for each site.", "r²SCAN+rVV10": 2.41, "rev-vdW-DF2": 2.49, "optB88-vdW": 2.52, "HSE06-D3(BJ)": 2.44, "ωB97M-V": 2.55}, {"member": "amorphous Ta₂O₅ with 4.7 OH per nm²", "note": "Mo(NtBu)₂(NMe₂)* + H₂ → MoH(NtBu)₂* + HNMe₂. In r²SCAN+rVV10 that rate is 10^-8.8 s⁻¹. D3's coefficients for Mo switch near these structures, by a step of about 0.10 eV for each such atom, so HSE06-D3(BJ)'s values are less sure. The fragment is taken as given. By r²SCAN+rVV10 at 250 °C and 10 Pa it forms at 10^4.1 s⁻¹ for each site.", "r²SCAN+rVV10": 2.26, "rev-vdW-DF2": 2.33, "optB88-vdW": 2.35, "HSE06-D3(BJ)": 2.28, "ωB97M-V": 2.39}, {"member": "amorphous TiO₂ with 4.1 OH per nm²", "note": "Mo(NtBu)₂(NMe₂)* + H₂ → MoH(NtBu)₂* + HNMe₂, with further changes of bonds. Bonds other than its own changed too, and the energies include that. In r²SCAN+rVV10 that rate is 10^-1.4 s⁻¹. D3's coefficients for Mo switch near these structures, by a step of about 0.13 eV for each such atom, so HSE06-D3(BJ)'s values are less sure. The fragment is taken as given. By r²SCAN+rVV10 at 250 °C and 10 Pa it forms at 10^4.1 s⁻¹ for each site. That first reaction has doubts of its own.", "r²SCAN+rVV10": 1.49, "rev-vdW-DF2": 1.63, "optB88-vdW": 1.58, "HSE06-D3(BJ)": 1.37, "ωB97M-V": 1.43}, {"member": "amorphous WO₃ with 4.1 OH per nm² (a model of tungsten's native oxide)", "note": "Mo(NtBu)₂(NMe₂)* + H₂ → MoH(NtBu)₂* + HNMe₂. In r²SCAN+rVV10 that rate is 10^-10.0 s⁻¹. D3's coefficients for W switch near these structures, by a step of about 0.13 eV for each such atom, so HSE06-D3(BJ)'s values are less sure. The fragment is taken as given. By r²SCAN+rVV10 at 250 °C and 10 Pa it forms at 10^4.1 s⁻¹ for each site. That first reaction has doubts of its own.", "r²SCAN+rVV10": 2.39, "rev-vdW-DF2": 2.39, "optB88-vdW": 2.41, "HSE06-D3(BJ)": 2.28}, {"member": "hydroxylated monoclinic ZrO₂(-111), with 4.5 bridging OH per nm²", "note": "Mo(NtBu)₂(NMe₂)* + H₂ → MoH(NtBu)₂* + HNMe₂. In r²SCAN+rVV10 that rate is 10^-12.8 s⁻¹. D3's coefficients for Mo switch near these structures, by a step of about 0.14 eV for each such atom, so HSE06-D3(BJ)'s values are less sure. The fragment is taken as given. By r²SCAN+rVV10 at 250 °C and 10 Pa it forms at 10^4.1 s⁻¹ for each site.", "rev-vdW-DF2": 2.72, "optB88-vdW": 2.75, "HSE06-D3(BJ)": 2.76, "ωB97M-V": 2.99}, {"member": "methylated amorphous SiO₂ (a model of SiOCH), with 2.8 Si–CH₃ and 1.4 OH per nm²", "note": "Mo(NtBu)₂(NMe₂)* + H₂ → MoH(NtBu)₂* + HNMe₂. In r²SCAN+rVV10 that rate is 10^-9.6 s⁻¹. D3's coefficients for Mo switch near these structures, by a step of about 0.09 eV for each such atom, so HSE06-D3(BJ)'s values are less sure. The fragment is taken as given. By r²SCAN+rVV10 at 250 °C and 10 Pa it forms at 10^3.9 s⁻¹ for each site.", "r²SCAN+rVV10": 2.35, "rev-vdW-DF2": 2.43, "optB88-vdW": 2.43, "HSE06-D3(BJ)": 2.39, "ωB97M-V": 2.47}, {"member": "wurtzite CoO(0001) with 5.7 bridging OH per nm² (a model of cobalt's native oxide)", "note": "Mo(NtBu)₂(NMe₂)* + H₂ → MoH(NtBu)₂* + HNMe₂. Another reaction is quicker, but mostly turns back (Mo(NtBu)₂(NMe₂)* + H₂ → MoH(NtBu)(NHtBu)(NMe₂)*). In r²SCAN+rVV10 that rate is 10^-8.0 s⁻¹. D3's coefficients for Mo switch near these structures, by a step of about 0.13 eV for each such atom, so HSE06-D3(BJ)'s values are less sure. The fragment is taken as given. By r²SCAN+rVV10 at 250 °C and 10 Pa it forms at 10^4.1 s⁻¹ for each site. On the cobalt oxide, rev-vdW-DF2 and optB88-vdW nearly close the slab's gap (to 0.1 and 0.2 eV, against 0.9 in r²SCAN+rVV10 and 2.6 in HSE06-D3(BJ)), so their values there deserve less trust. For two layers' loss by heat they put the products 0.4 to 1.1 eV (18 to 36%) below r²SCAN+rVV10's, where HSE06-D3(BJ) put them 0.3 eV above.", "r²SCAN+rVV10": 2.18, "rev-vdW-DF2": 2.32, "optB88-vdW": 2.34, "HSE06-D3(BJ)": 2.18}, {"member": "β-Si₃N₄(0001) with 6.0 OH and 6.0 NH per nm²", "note": "Mo(NtBu)₂(NMe₂)* + H₂ → MoH(NtBu)₂* + HNMe₂. In r²SCAN+rVV10 that rate is 10^-10.9 s⁻¹. D3's coefficients for Mo switch near these structures, by a step of about 0.11 eV for each such atom, so HSE06-D3(BJ)'s values are less sure. The fragment is taken as given. By r²SCAN+rVV10 at 250 °C and 10 Pa it forms at 10^3.8 s⁻¹ for each site. That first reaction has doubts of its own.", "r²SCAN+rVV10": 2.49, "rev-vdW-DF2": 2.54, "optB88-vdW": 2.57, "HSE06-D3(BJ)": 2.5, "ωB97M-V": 2.61}]}]}